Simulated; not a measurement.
{"formula": "Fr2TlYCl6", "space_group": "Fm-3m", "property": "refractive index and optical absorption", "method": {"name": "r²SCAN+rVV10 by independent particles, moved to HSE06's gap, without excitons, local fields, phonons or spin–orbit coupling", "program": "dft", "known_error": "In our tests on 54 crystals with direct gaps over 1.2 eV, it missed the refractive index measured below the gap by 3% on average, while Abbe numbers were about a quarter too high, and absorption near the edge was often only half the measured."}, "notes": ["If p, d or f levels of Tl form a band edge, spin–orbit coupling mixes them, which can brighten a weak or forbidden transition, though not one that parity forbids.", "The onsets share the error of HSE06's gap. In our tests on ten halides of Tl or Pb, HSE06 without spin–orbit coupling missed the measured gap by 0.3 eV on average, either way.", "In our tests on five halides of Tl or Pb, HSE06's gap with the coupling was 0.4 to 1.0 eV narrower than the measured one.", "The remaining notes are on the crystal's structure and ground state.", "Nearly all the compounds of Fr from which the hull is built are copies of like elements' compounds, so a missing competing phase is likelier than usual.", "The gap of a halide in r²SCAN+rVV10 is typically 25 to 35% too narrow, by our tests.", "With spin–orbit coupling a gap in r²SCAN+rVV10 is usually too narrow, so it needn't be nearer the real one than the gap without."], "caution": "Some of these results are doubtful; see the notes after them.", "values": {"refractive_index_at_long_wavelengths": 1.74, "electronic_permittivity": 3.04, "refractive_index_at_589_nm": 1.78, "abbe_number": 33, "onset_of_direct_absorption_at_1_per_μm_eV": 5.14, "onset_above_band_gap_eV": 0.1, "onset_of_direct_absorption_at_10_per_μm_eV": 5.96, "direct_absorption_at_589_nm_per_μm": 0, "efficiency_of_an_ideal_solar_cell_0.5_μm_thick_by_direct_absorption_percent": 0.0}, "structure": {"cell": {"a": 11.263}, "sites": [["Fr", "8c", 0.25, 0.25, 0.25], ["Tl", "4a", 0, 0, 0], ["Y", "4b", 0.5, 0.5, 0.5], ["Cl", "24e", 0.2678, 0, 0]], "relaxed_in": "r²SCAN+rVV10", "starting_structure": "a guess, made by putting other elements into another crystal's structure, with its cell estimated from like compounds, by learned potentials and a fit to DFT's volumes"}, "ground_state": {"method": "r²SCAN+rVV10", "program": "dft", "energy_above_hull_meV_per_atom": 19, "magnetic_order": "none"}, "notes_on_the_results": {"notes": ["Every transition is moved up by 0.62 eV, which makes the least direct gap 5.04 eV, as in HSE06. That is also its band gap.", "The transition across r²SCAN+rVV10's least direct gap, at L, is weak: its Kane energy 2|p|²/m is 0.40 eV, as a mean over polarisations. The first transition at that point whose mean Kane energy is 1 eV or more lies 0.28 eV higher.", "Up to 12 eV, the mean ε₂, smoothed by 0.1 eV, has 6 peaks, of which the lowest in energy and the most prominent are 0.52 at 5.5 eV, 5.2 at 7.0 eV, 3.1 at 8.2 eV and 3.5 at 9.7 eV.", "Spin–orbit coupling, which is left out, narrows the least direct gap by 0.27 eV, and may move the onsets by as much."]}, "run_times": {"this_property": ["HSE06 single point with band energies (10 atoms, 16 k-points, bands at 2 k-points): 14 s on 16 vCPUs (Intel Xeon).", "r²SCAN+rVV10 single point with independent-particle optics, 2 runs (10 atoms, 4×4×4 k-mesh): 48 s (1 k-point for the optics, 34 empty bands) and 5.8 min (66 empty bands, k·p interpolation between the k-points) on 4 vCPUs (Intel Xeon).", "Together these used 30 vCPU-minutes."]}}